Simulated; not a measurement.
{"formula": "Au2InSnBi", "space_group": "C2/m", "property": "electric field gradients and quadrupole couplings", "method": {"name": "r²SCAN+rVV10", "program": "dft", "known_error": "These runs use's own PAW data, which differ from the ground state's."}, "notes": ["Spin–orbit coupling is left out, which can move the gradients at and beside Au, In, Sn and Bi. In our tests it moved some heavy elements' by next to nothing, and Bi's in Bi₂Se₃ by over half."], "caution": "Some of these results are doubtful; see the notes after them.", "structure": {"cell": {"a": 13.769, "b": 4.435, "c": 10.366, "beta": 128.35}, "sites": [["Au", "4i", 0.0915, 0, 0.2917], ["Au", "4i", 0.2193, 0, 0.8693], ["In", "4i", 0.1273, 0, 0.0477], ["Sn", "4i", 0.2594, 0, 0.6395], ["Bi", "4i", 0.4637, 0, 0.3211]], "relaxed_in": "r²SCAN+rVV10", "starting_structure": "a calculated one from the Alexandria database"}, "values": {"sites": {"Au1": {"Vzz_1e21_V_per_m2": 7.57, "asymmetry": 0.89, "isotope": "197Au", "quadrupole_coupling_size_MHz": 100, "highest_NQR_line_MHz": 56.3}, "Au2": {"Vzz_1e21_V_per_m2": 6.35, "asymmetry": 0.8, "isotope": "197Au", "quadrupole_coupling_size_MHz": 83.9, "highest_NQR_line_MHz": 46.2}, "In": {"Vzz_1e21_V_per_m2": -7.47, "asymmetry": 0.15, "isotope": "115In", "quadrupole_coupling_size_MHz": 139, "highest_NQR_line_MHz": 23.2}, "Sn": {"Vzz_1e21_V_per_m2": 3.26, "asymmetry": 0.53}, "Bi": {"Vzz_1e21_V_per_m2": 10.4, "asymmetry": 0.66, "Vzz_axis": "at 72° to its shortest bond (to Au)", "isotope": "209Bi", "quadrupole_coupling_size_MHz": 106, "highest_NQR_line_MHz": 17.0}}}, "ground_state": {"method": "r²SCAN+rVV10", "program": "dft", "energy_above_hull_meV_per_atom": 76, "magnetic_order": "none"}, "notes_on_the_results": {"notes": ["The gradients are for atoms at rest. Vzz is the tensor's principal value of largest size. A coupling is the size of eQVzz/h, for the isotope's tabulated quadrupole moment Q (Stone, IAEA, INDC(NDS)-0833, 2021, and for Bi arXiv:2503.19488). A site's number counts its element's sites in the structure's order.", "By Löwdin's projections in the DFT code, Bi's p orbital along the axis of Vzz holds 1.01 electrons, and the two across it 1.09 each on average. These counts move charge from anions to cations, so they compare only between sites with like neighbours, and to about 0.03 electron. In our tests an imbalance of under 0.2 electron followed the gradient poorly.", "The gradient at Au1 and Au2 is less sure than the known error says. Those of linear gold(I) were 11 to 38% too small, and those of square-planar gold(III) up to 1.9 mm/s off, most of all where the measured one is near zero.", "At Au1, Au2, In and Sn, a coarser mesh of k-points may change the gradient by up to a quarter, or by 0.04 × 10²¹ V/m² where it is small.", "Where the asymmetry is near 1, Vzz's sign and axis say little."]}, "run_times": {"this_property": ["r²SCAN+rVV10 single point with electric field gradients (10 atoms, 1,728 k-points): 42 s on 16 vCPUs (Intel Xeon).", "r²SCAN+rVV10 single point with electric field gradients on a coarser k-mesh as a check (10 atoms, 756 k-points): 1.8 min on 4 vCPUs (Intel Xeon).", "r²SCAN+rVV10 single point (10 atoms, 384 k-points): 13 s on 16 vCPUs (AMD EPYC).", "Together these used 22 vCPU-minutes."]}}